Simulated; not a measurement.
{"formula": "La2CuO4", "space_group": "I4/mmm", "property": "relaxed structure and formation energy", "method": {"name": "r²SCAN", "program": "dft", "known_error": "On oxides and halides in our tests, it missed measured formation enthalpies by 0.07 eV per atom and volumes by 1% on average. Its competing phases and elements may have used one too. Put on one zero, their energies agreed within 0.13 meV per atom in nine of ten, but about one magnetic run in fifty ended in another state."}, "notes": ["A learned potential took the relaxation's first steps, and DFT finished it. No distortion of lower symmetry was looked for, except any that an order of spins or orbitals brings, so the crystal may be unstable against one.", "The hull is built from a list of measured and predicted phases of these elements, in the same method. Most of those were relaxed by a learned potential and then loosely by DFT, which in a few left the potential's cell as it was.", "In our tests the cohesive energies of 22 transition metals missed by 0.4 eV per atom on average, and a compound carries its elements' errors in proportion.", "A label such as O1 counts that element's sites, in the structure's order.", "The formation energy is relative to double hcp La, fcc Cu and O₂ molecules.", "The relaxed crystal is itself among the listed phases, one from the Materials Project.", "Its gap is called direct or indirect in the zone of the magnetic cell, which is twice as large as the crystal's primitive cell and folds its bands.", "r²SCAN can choose the wrong magnetic order, or give one to a crystal that really has none."], "caution": "Some of these results are doubtful; see the notes after them.", "values": {"formation_energy_eV_per_atom": -2.845, "energy_above_hull_meV_per_atom": 29, "cohesive_energy_eV_per_atom": 6.15, "band_gap_eV": 0.86, "gap_is_direct": false, "least_direct_gap_eV": 0.97, "density_g_per_cm3": 7.13, "volume_Å3_per_atom": 13.48, "magnetic_order": "antiferromagnetic", "kind_of_order_is_decided_in_this_method": true, "net_moment_μB_per_formula_unit": 0.0, "dimensions_of_bonding": 3, "is_polar": false, "nearest_neighbours_Å": {"Cu–O": 1.89, "La–O": 2.33}, "neighbours": {"La": "9 O (1 at 2.33, 4 at 2.63 and 4 at 2.74 Å)", "Cu": "6 O (4 at 1.89 and 2 at 2.44 Å)", "O1": "2 Cu at 1.89 Å (180° apart) and 4 La at 2.63 Å", "O2": "5 La (1 at 2.33 and 4 at 2.74 Å) and 1 Cu at 2.44 Å"}, "shortest_distances_of_other_pairs_Å": {"La–Cu": 3.24, "La–La": 3.66, "Cu–Cu": 3.78}, "lowest_mixture_of_other_formulas": [{"formula": "La4CuO7", "space_group": "C2/m", "share_of_atoms": 0.857, "formation_energy_eV_per_atom": -3.217, "structure_is_from": "Alexandria"}, {"formula": "CuO", "space_group": "C2/c", "share_of_atoms": 0.143, "formation_energy_eV_per_atom": -0.771, "structure_is_from": "the Materials Project"}], "energy_above_that_mixture_meV_per_atom": 22}, "measured": ["Measured at an unlisted temperature, in space group Cmce: a = 5.352 Å, b = 13.157 Å and c = 5.400 Å (Tuilier et al., Physica C Superconductivity, 1992; COD 1008541). The relaxed volume is 0.8% smaller. The relaxed crystal is more symmetric than the measured one: its cell's shape differs by strains of up to 0.7%, and its atoms are displaced by up to 0.18 Å. The measured crystal has twice as many atoms in its primitive cell.", "The measured magnetic order is antiferromagnetic, by neutron diffraction, on a powder, for the crystal whose published structure has space group Cmce (quoted by Tranquada, arXiv:cond-mat/0512115, 2005).", "The measured ordered moment of its Cu atoms is 0.6 μB, at a low temperature, by neutron diffraction, on a single crystal, for the crystal whose published structure has space group Cmce (quoted by Tranquada, arXiv:cond-mat/0512115, 2005).", "The measured Néel temperature is 325 K, by neutron scattering, on an annealed single crystal, for the crystal whose published structure has space group Cmce (quoted by Tranquada, arXiv:cond-mat/0512115, 2005).", "The measured speed of spin waves is 129.1 km/s, by inelastic neutron scattering, on a single crystal, for the crystal whose published structure has space group Cmce (quoted by Mason, arXiv:cond-mat/9812287, 1998).", "The measured Debye temperature is 385 K, for the crystal whose published structure has space group Cmce (quoted by Berggold et al., arXiv:cond-mat/0509414, 2005).", "A measured gap includes the effects of vibrations and of spin–orbit coupling, which usually narrow it, and an optical one is lower again by the exciton's binding. Where the gap is indirect, a value that isn't said to be direct or indirect may be the lowest direct gap.", "A real order can be non-collinear, or repeat over a longer distance than any of the few arrangements that are calculated.", "An ordered moment that is measured by neutrons includes the orbital part, and in an antiferromagnet is lowered by zero-point fluctuations of the spins, while a calculated one is the spin within a sphere.", "Measured on La2CuO4 (Cmce): density 7.03 g/cm³ (single crystal, annealed in N2).", "Measured on La2CuO4 (Cmce): volume 13.63 Å³/atom (diffraction).", "Measured on La2CuO4 (Cmce): volume 13.58 Å³/atom (diffraction)."], "structure": {"cell": {"a": 3.783, "c": 13.182}, "sites": [["La", "4e", 0, 0, 0.3613], ["Cu", "2a", 0, 0, 0], ["O", "4c", 0, 0.5, 0], ["O", "4e", 0, 0, 0.1847]], "relaxed_in": "r²SCAN", "before_relaxation": {"source": "a calculated one from the Materials Project", "space_group": "I4/mmm", "cell": {"a": 3.814, "c": 13.225}, "sites": [["La", "4e", 0, 0, 0.3609], ["Cu", "2a", 0, 0, 0], ["O", "4c", 0, 0.5, 0], ["O", "4e", 0, 0, 0.1862]]}}, "notes_on_the_results": {"notes": ["Through its 9 O, La shares faces with 5 La and 4 Cu, edges with 4 La, and corners with 8 La and 1 Cu. Through its 6 O, Cu shares faces with 8 La, and corners with 2 La and 4 Cu (Cu–O–Cu 180°).", "The crystal lies 29 meV per atom above another structure of this formula, one from the Materials Project in space group I4/mmm too but with its atoms arranged differently. That structure has a formation energy of −2.874 eV per atom and 14.4 Å³ per atom, and is listed with 7 atoms in its primitive cell. On its own mesh of k-points, that structure's gap is 0.3 eV in r²SCAN (a full calculation may find another magnetic order, and a gap that differs by about 1 eV).", "Without a U, the gap in r²SCAN of a compound with moments on an open d shell can be several times too narrow."]}, "run_times": {"relaxation_and_ground_state": ["r²SCAN single point, 6 runs: from 8 s (7 atoms, 100 k-points, spin-polarised) to 44 s (7 atoms, 972 k-points, spin-polarised) on 4 vCPUs (AMD EPYC), summing to 1.8 min.", "r²SCAN single point, 2 runs (14 atoms, spin-polarised): 9 s (200 k-points) and 10 s (144 k-points, light settings) on 16 vCPUs (AMD EPYC).", "r²SCAN relaxation, 3 runs (spin-polarised, 6 steps): from 10 s (7 atoms, 400 k-points) to 13 s (14 atoms, 200 k-points) on 16 vCPUs (AMD EPYC), summing to 33 s.", "r²SCAN single point with band energies, 3 runs (14 atoms, 200 k-points, spin-polarised): from 9 s (bands at 20 k-points) to 23 s (bands at 130 k-points) on 16 vCPUs (AMD EPYC), summing to 44 s.", "Together these used 33 vCPU-minutes."]}}